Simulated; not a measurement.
{"formula": "LiBiO2", "space_group": "Ibam", "property": "Seebeck coefficient against doping and temperature", "of": {"carriers": "electrons"}, "method": {"name": "Boltzmann equation at a constant relaxation time, on r²SCAN's bands with spin–orbit coupling and without rVV10", "program": "The DFT code and BoltzTraP2 26.3.1", "known_error": "In our only tests with gaps over 1 eV in r²SCAN, on three oxides and TiCoSb, whose gaps reach 2.2 eV, it fell short of all 14 measured coefficients, typically by a third. Our checks add no k-points between the lines that a note describes, so a value can occasionally be off by several times what they show, above all where many bands cross near an edge, as in a supercell."}, "notes": ["Each mass is that of one parabolic band with as many electrons and the same conductivity or Seebeck coefficient.", "While one sign of carrier conducts, the coefficient depends on how the relaxation time changes with energy, and not on its length. The second set of values has scattering in proportion to the density of states, which in doped crystals missed measurements by more, nearly always falling short, and sometimes had the wrong sign.", "The highest power factor is sought among the dopings of 10¹⁷ to 10²¹ per cm³ that give the coefficient the carriers' own sign, and leave the Fermi level within 0.5 eV of the gap.", "Doping only moves the Fermi level in the static crystal's bands, which is crude at 10²¹ per cm³. Phonon drag and polarons are left out, and whether the crystal can be so doped or so heated isn't calculated.", "The remaining notes are on the crystal's structure and ground state.", "Without spin–orbit coupling, a wide gap in r²SCAN+rVV10 of an oxide of Bi is typically within about 10% of the measured edge of absorption.", "With spin–orbit coupling a gap in r²SCAN+rVV10 is usually too narrow, so it needn't be nearer the real one than the gap without."], "caution": "Some of these results are doubtful; see the notes after them.", "structure": {"cell": {"a": 5.301, "b": 18.138, "c": 4.658}, "sites": [["Li", "8g", 0, 0.2488, 0.25], ["Bi", "8j", 0.2434, 0.0896, 0], ["O", "8j", 0.153, 0.9167, 0], ["O", "8j", 0.2462, 0.7021, 0]], "relaxed_in": "r²SCAN+rVV10", "starting_structure": "a calculated one from the Materials Project"}, "values": {"net_doping_per_cm3": [1e+18, 1e+19, 1e+20, 1e+21], "seebeck_coefficient_microvolt_per_K": {"300 K": [-564, -366, -170, -39], "600 K": [-637, -439, -243, -73], "900 K": [-680, -482, -284, -98]}, "seebeck_coefficient_with_scattering_by_density_of_states_microvolt_per_K": {"300 K": [-561, -362, -162, -33], "600 K": [-615, -416, -218, -61], "900 K": [-653, -455, -257, -81]}, "seebeck_coefficient_by_axis_microvolt_per_K": {"a": {"300 K": [-556, -358, -161, -35], "600 K": [-624, -426, -230, -68], "900 K": [-667, -469, -272, -95]}, "b": {"300 K": [null, null, null, null], "600 K": [null, null, null, null], "900 K": [null, null, null, null]}, "c": {"300 K": [-572, -374, -178, -42], "600 K": [-648, -450, -254, -77], "900 K": [-690, -491, -293, -100]}}, "conductivity_over_relaxation_time_1e18_per_ohm_m_s": {"300 K": [0.053, 0.53, 5.4, 61], "600 K": [0.056, 0.56, 5.6, 60], "900 K": [0.057, 0.57, 5.8, 59]}, "conductivity_over_relaxation_time_by_axis_1e18_per_ohm_m_s": {"a": {"300 K": [0.08, 0.8, 7.9, 71], "600 K": [0.077, 0.77, 7.6, 70], "900 K": [0.075, 0.75, 7.4, 68]}, "b": {"300 K": [null, null, null, null], "600 K": [null, null, null, null], "900 K": [null, null, null, null]}, "c": {"300 K": [0.079, 0.79, 8.2, 110], "600 K": [0.09, 0.9, 9.3, 110], "900 K": [0.097, 0.97, 9.9, 110]}}, "fermi_level_above_the_conduction_band_bottom_eV": {"300 K": [-0.12, -0.06, 0.02, 0.24], "600 K": [-0.27, -0.15, -0.02, 0.23], "900 K": [-0.44, -0.26, -0.07, 0.22]}, "conductivity_mass_in_electron_masses": {"300 K": [0.53, 0.53, 0.52, 0.46], "600 K": [0.51, 0.51, 0.5, 0.47], "900 K": [0.49, 0.49, 0.49, 0.48]}, "seebeck_mass_in_electron_masses": {"300 K": [1.7, 1.7, 1.6, 1.3], "600 K": [1.5, 1.5, 1.5, 1.3], "900 K": [1.4, 1.4, 1.4, 1.2]}, "highest_power_factor_over_relaxation_time_1e10_W_per_m_K2_s": {"300 K": 16, "600 K": 43, "900 K": 68}, "doping_at_that_power_factor_per_cm3": {"300 K": 1e+20, "600 K": 4e+20, "900 K": 5e+20}, "seebeck_coefficient_at_that_power_factor_microvolt_per_K": {"300 K": -157, "600 K": -138, "900 K": -158}, "gap_of_these_bands_eV": 2.43}, "ground_state": {"method": "r²SCAN+rVV10", "program": "dft", "energy_above_hull_meV_per_atom": 0, "magnetic_order": "none"}, "notes_on_the_results": {"notes": ["The bands have a gap of 2.43 eV, against a gap of 2.59 eV without spin–orbit coupling.", "Within 0.3 eV of their bottom, the conduction bands have minima at a point near k = (0.5, 0.43, 0.33) (2 valleys) and at a point near k = (0.5, 0.01, 0.35) (2 valleys, 0.12 eV higher). Here k is in the reciprocal axes of the conventional cell. Valleys with a barrier of under 15 meV between them count as one. Where two bands cross, the interpolation can make the crossing look like a valley.", "The sums count the calculated bands' states within 1.2 eV of the band edges, with BoltzTraP2's limit on the Fermi function's argument (fd._FD_XMAX) set to 60. For the second set, our script finds the mean squared velocity at each energy in bins of 0.005 meV, on up to eight randomly shifted k-meshes.", "BoltzTraP2 interpolated the bands from 709 k-points that symmetry leaves distinct, and misses further points near the edges by about 1 meV. The crystal's lattice planes lie up to 9.1 Å apart, so each k-point near a band edge was put on a line of 16 across the zone, at right angles to those planes. As a check, the sums were repeated with lines of half as many, and with a Fourier series that is smoother from one line to the next, each time with other random shifts. That changes the given tables of Seebeck coefficients and conductivities by 5% or less, with a coefficient's size taken as at least 86 μV/K and at most 500. Any that it changes by over 5%, or doesn't give, is null, as is an axis's coefficient wherever its conductivity is. So is any mass or power factor that rests on one, or itself changes by over 10%, or whose best doping isn't settled.", "The values without an axis are for grains of all orientations side by side. It can conduct under 5% as well along b as it does at best, so the coefficient there is of little use."]}, "run_times": {"this_property": ["r²SCAN single point, 2 runs (16 atoms): 13 s (48 k-points) and 17 s (160 k-points) on 4 vCPUs (AMD EPYC).", "r²SCAN single point with band energies (16 atoms, 48 k-points, bands at 80 k-points): 9 s on 16 vCPUs (AMD EPYC).", "r²SCAN single point with band energies, 3 runs (16 atoms, 48 k-points): from 10 s (bands at 15 k-points) to 23 s (bands at 40 k-points) on 4 vCPUs, summing to 49 s.", "r²SCAN+SOC single point with band energies, 3 runs (16 atoms, 48 k-points): from 12 s (bands at 40 k-points) to 29 s (bands at 135 k-points) on 16 vCPUs (AMD EPYC), summing to 63 s.", "r²SCAN+SOC single point with band energies, 2 runs (16 atoms, 48 k-points): 47 s (bands at 240 k-points) and 1.8 min (bands at 241 k-points) on 16 vCPUs (Intel Xeon).", "BoltzTraP2, band interpolation and Boltzmann transport, 3 runs (16 atoms, 12 bands): from 19 s to 28 s (both of those: 709 irreducible k-points) on 4 vCPUs (AMD EPYC), summing to 71 s.", "BoltzTraP2, band interpolation and search for valleys (16 atoms, 12 bands, 234 irreducible k-points): 3 s on 4 vCPUs (AMD EPYC).", "Together these used 70 vCPU-minutes."]}}